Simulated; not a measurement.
{"formula": "Nb4Ru7Ge6", "space_group": "Im-3m", "property": "electric field gradients and quadrupole couplings", "method": {"name": "r²SCAN", "program": "dft", "known_error": "In our tests on 74 crystals, 83 quadrupole couplings of various elements lay typically 10% from the measured ones, and within 25% four times in five, though small ones can be far off."}, "notes": ["The gradients are for atoms at rest. Vzz is the tensor's principal value of largest size. A coupling is the size of eQVzz/h, for the isotope's tabulated quadrupole moment Q (Stone, IAEA, INDC(NDS)-0833, 2021). A site's number counts its element's sites in the structure's order."], "values": {"sites": {"Nb": {"Vzz_1e21_V_per_m2": 19.3, "asymmetry": 0.0, "Vzz_axis": "along ⟨111⟩", "isotope": "93Nb", "quadrupole_coupling_size_MHz": 150, "highest_NQR_line_MHz": 24.9}, "Ru1": {"Vzz_1e21_V_per_m2": 0.0}, "Ru2": {"Vzz_1e21_V_per_m2": 3.31, "asymmetry": 0.0, "isotope": "101Ru", "quadrupole_coupling_size_MHz": 36.8, "highest_NQR_line_MHz": 11.0}, "Ge": {"Vzz_1e21_V_per_m2": -0.36, "asymmetry": 0.0, "isotope": "73Ge", "quadrupole_coupling_size_MHz": 1.72, "highest_NQR_line_MHz": 0.287}}}, "structure": {"cell": {"a": 8.008}, "sites": [["Nb", "8c", 0.25, 0.25, 0.25], ["Ru", "2a", 0, 0, 0], ["Ru", "12d", 0.25, 0, 0.5], ["Ge", "12e", 0.3083, 0, 0]], "relaxed_in": "r²SCAN", "starting_structure": "a calculated one from the Alexandria database"}, "ground_state": {"method": "r²SCAN", "program": "dft", "energy_above_hull_meV_per_atom": 106, "magnetic_order": "none"}, "notes_on_the_results": {"notes": ["Among the atoms of Nb, Vzz lies along 4 different directions.", "By Löwdin's projections, Nb's d orbitals hold 4.13 electrons, and dxy + dx²−y² − (dxz + dyz)/2 − dz² is +0.35, with z along the axis of Vzz. These counts move charge from anions to cations, so they compare only between sites with like neighbours, and to about 0.03 electron. A positive imbalance makes Vzz more positive, but uneven p orbitals, which aren't counted, often outweigh it.", "At Ru2 and Ge, a coarser mesh of k-points may change the gradient by up to a quarter, or by 0.04 × 10²¹ V/m² where it is small."]}, "run_times": {"this_property": ["r²SCAN single point with electric field gradients, 2 runs (17 atoms): 9 s (7×7×7 k-mesh) and 13 s (9×9×9 k-mesh) on 4 vCPUs (AMD EPYC).", "r²SCAN single point (17 atoms, 7×7×7 k-mesh): 11 s on 4 vCPUs (AMD EPYC).", "Together these used 2.2 vCPU-minutes."]}}